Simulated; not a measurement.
{"formula": "LiNd2FeO6", "space_group": "R-3", "property": "magnetic ground state among collinear orders", "method": {"name": "r²SCAN+U (U = 2.5 eV on Fe)", "program": "our DFT code", "known_error": "On oxides and halides with a U in our tests, it told rightly whether a magnet has a net moment or is an antiferromagnet in 158 of 184, missed measured ordered moments by 0.3 μB on average, and gave an order to 10 of 11 that really have none. Its competing phases and elements may have used any of our builds. Put on one zero, their energies agreed within 0.13 meV per atom in nine of ten, but about one magnetic run in fifty ended in another state."}, "notes": ["The moments are spins alone, and a site's is that within a sphere whose radius is about 0.4 of its atom's shortest bond.", "Nd is calculated as trivalent, with its 4f electrons held in the core, so their moment and levels are left out. Its PAW file is pslibrary's, regenerated with an added f projector that was set by agreement with VASP.", "In our tests on oxides, the gap in r²SCAN with a U missed measured ones by 0.5 eV on average, and was about as often too wide as too narrow."], "caution": "Some of these results are doubtful; see the notes after them.", "values": {"magnetic_order_without_4f_moments": "antiferromagnetic", "kind_of_order_is_decided_in_this_method": true, "net_moment_without_4f_moments_μB_per_formula_unit": 0.0, "site_moments_without_4f_moments_μB": {"Fe": [2.66, -2.66]}, "list_of_orders": [{"order": "the ground state's order (spins opposed in 2/3 of the Fe–Fe pairs at 5.30 Å)", "energy_meV_per_magnetic_atom": -8.4}, {"order": "spins opposed in all of the Fe–Fe pairs at 5.30 Å", "energy_meV_per_magnetic_atom": -8.2}, {"order": "spins opposed in 1/3 of the Fe–Fe pairs at 5.30 Å", "energy_meV_per_magnetic_atom": -5.6}, {"order": "parallel spins", "energy_meV_per_magnetic_atom": 0}]}, "structure": {"cell": {"a": 5.435, "c": 12.822}, "sites": [["Li", "3a", 0, 0, 0], ["Nd", "6c", 0, 0, 0.2499], ["Fe", "3b", 0, 0, 0.5], ["O", "18f", 0.0184, 0.4476, 0.2482]], "relaxed_in": "r²SCAN+U (U = 2.5 eV on Fe)", "starting_structure": "a guess, made by putting other elements into another crystal's structure, and relaxing or resizing it with learned potentials"}, "ground_state": {"method": "r²SCAN+U", "program": "our DFT code", "energy_above_hull_meV_per_atom": 0}, "notes_on_the_results": {"notes": ["By their coarse meshes of k-points, the list's energies can be several meV off.", "Spins are opposed in 2/3 of the Fe–Fe pairs at 5.30 Å and in 2/3 at 5.43 Å. The spins form alternating (012) layers, 3.8 Å apart.", "This is the lowest state found from nine collinear starts. The list's distances and energies, per Fe, are from rougher runs with fewer k-points, on the structure relaxed from parallel spins. With the full k-points, and relaxed only where that promised a gain, this state lies 8.4 meV per Fe below parallel spins. Relaxing this order promised next to no gain, so its structure is the one to which the parallel start relaxed. The list leaves out the state without moments, which lies at +2784."]}}